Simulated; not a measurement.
{"formula": "MgNi6In5", "space_group": "Immm", "property": "plasma frequency and Fermi velocity", "method": {"name": "r²SCAN", "program": "The DFT code and BoltzTraP2 26.3.1", "known_error": "In our tests on 28 metals, its plasma frequencies missed the measured ones by 13% in the median and were mostly too high, most of all in the magnets Fe and FeSn, at 1.7 and 2.6 times the measured."}, "notes": ["BoltzTraP2 interpolated the bands from 7550 irreducible k-points. The sums over the Fermi surface are at 300 K, without spin–orbit coupling. The plasma frequency is Drude's, unscreened. All electrons are taken to have one mean free path λ, which isn't calculated. Correlations that make electrons heavier are left out."], "values": {"plasma_frequency_eV": 5.94, "rms_fermi_velocity_1e5_m_per_s": 6.63, "resistivity_times_mean_free_path_1e-16_ohm_m2": 9.54, "lowest_plasma_frequency_eV": 5.6, "highest_plasma_frequency_eV": 6.14, "resistivity_times_mean_free_path_along_best_axis_1e-16_ohm_m2": 8.97, "resistivity_times_mean_free_path_along_worst_axis_1e-16_ohm_m2": 10.6}, "structure": {"cell": {"a": 4.38, "b": 6.206, "c": 13.148}, "sites": [["Mg", "2a", 0, 0, 0], ["Ni", "4h", 0, 0.2408, 0.5], ["Ni", "8l", 0, 0.254, 0.1693], ["In", "2d", 0.5, 0, 0.5], ["In", "4i", 0, 0, 0.3315], ["In", "4j", 0.5, 0, 0.1592]], "relaxed_in": "r²SCAN", "starting_structure": "a calculated one from the Alexandria database"}, "ground_state": {"method": "r²SCAN", "program": "dft", "energy_above_hull_meV_per_atom": 70, "magnetic_order": "none"}, "notes_on_the_results": {"notes": ["The plasma frequency is 6.14 eV along a, 6.07 along b and 5.60 along c, with a root mean square of 5.94. On their own k-mesh, these sums have 0.46 states per eV and atom at the Fermi level.", "The resistivity times λ is 8.97 × 10⁻¹⁶ Ω m² along a, 9.20 along b and 10.6 along c, with a harmonic mean of 9.54.", "The remaining notes are on the crystal's structure and ground state.", "The crystal's relaxation began in space group C2/m with 12 atoms in the primitive cell, and ended within 0.03 Å of the higher symmetry of space group Immm."]}, "run_times": {"this_property": ["r²SCAN single point with band energies, 17 runs (12 atoms, 243 k-points): from 8 s (bands at 121 k-points) to 89 s (bands at 1,079 k-points) on 16 vCPUs, summing to 8.3 min.", "BoltzTraP2, band interpolation and Boltzmann transport, 4 runs (12 atoms, 7 bands): from 7 s (121 irreducible k-points) to 34 s (2,342 irreducible k-points) on 4 vCPUs (AMD EPYC), summing to 61 s.", "BoltzTraP2, band interpolation and Boltzmann transport (12 atoms, 7 bands, 7,550 irreducible k-points): 2.6 min on 32 vCPUs (AMD EPYC).", "Together these used 3.7 vCPU-hours."]}}